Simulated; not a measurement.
{"material": "amorphous HfAl₂O₅", "defect": "Ga in place of Al", "method": "These results are calculated by density functional theory, in the hybrid HSE06 unless a key names another functional. The film is modelled by 6 periodic cells, with no surface, which were chosen from 8 for a low energy and a wide gap. First the learned potential PET-MAD-S 1.6 quenched them from the melt at about 70 K/ps, with springs to keep hot anions from pairing. r²SCAN then aged each by keeping whichever of over 100 local disturbances lowered it, and r²SCAN+rVV10 relaxed it to zero stress. Plain r²SCAN then relaxed its atoms once more. Each site is a random Al atom of a cell. The film only relaxes about the defect, and isn't melted or annealed with it, so an impurity that was there during growth may be bonded otherwise. Our plane-wave PAW DFT code relaxed each charge at fixed volume and spin, first in r²SCAN (500 eV) from distorted starts and from the neighbouring charges' structures, and then in HSE06 (450 eV) from the best of those, at the k-point (¼, ¼, ¼), with Γ too for the band edges. Spin–orbit coupling and zero-point motion are left out. Charged cells have Kumagai and Oba's correction, and vertical levels that of Gake et al., both in our own code, with the film's dielectric constants from perturbation theory in r²SCAN, at Γ in one to three of its cells.", "known_error": "In our tests, mostly on vacancies, H and main-group guests in oxides and nitrides, a site's thermodynamic level in HSE06 moved by 0.05 eV in VASP at the same structures (root mean square), by 0.2 in a cell four times as large, and by 0.2 with 60% more starts, which moved a mean of six sites by 0.1. Most hardly moved, and a few by 1 eV or more. Those starts moved HSE06's vertical levels by 0.4 eV, and formation energies in both HSE06 and r²SCAN by 0.2, apart from two sites in Si₃N₄. Where we compared them, HSE06's gaps of such cells lay from about 1.5 eV under measured ones (SiO₂ and AlN) to about 1 over (Nb₂O₅), so whether a level near an edge is in a real film's gap isn't settled.", "check_against_measurements": "In HSE06, eleven vertical levels in amorphous oxides were 0.9 eV from measured absorption, photoemission and detrapping energies (root mean square), which misses our bar of 0.6, though an absorption also has the attraction that these leave out. The error in a change was 1.2 eV, against 2.1 for predicting none. HSE06's thermodynamic levels in two silicate glasses failed against redox potentials in melts: under 80% of pairs were in order, and changes were worse than predicting none. A melt compensates each charge and these cells don't, and the errors follow the defect's charge, by about 1 eV for each unit.", "definitions": "A level is the Fermi level at which two relaxed charges are equal in energy, whatever barrier lies between them. A vertical level keeps the atoms of its first charge, and has no attraction between electron and hole. Each method's edges are its own highest filled and lowest empty levels of the same cell with nothing added. They can be tail states, and they and the film's own traps can lie on the miscoordinated atoms that a fast quench leaves. U is the level at which a charge gains an electron less that at which it loses one. It is given only at sites where every carrier is on or beside the defect, and the spin on the Ga changes in both steps with no bond between anions made or broken, so its mean needn't be the difference of the mean levels. A carrier counts as spread if under about half of it lies in a sphere of 15 atoms' volume. So small a cell can't hold a shallow, hydrogen-like state. A state with no unpaired electron is spin-restricted. Each method has its own state of each charge, which is the lowest that it found, except that one with a spread carrier has to be 0.7 eV lower to count, and one with a carrier trapped elsewhere 0.5 eV. Charges that weren't tried can be lower, as the film itself can trap further carriers. A bond is any contact within 0.45 Å of the covalent radii's sum that no third atom bridges at over 80°. Formation energies have the Fermi level at the method's own valence edge, and exchange atoms with α-Ga and fcc Al. They leave out what the glass itself gained, where undoing the defect shows a gain. If the Ga held all the change, its formal valence would be the charge plus 3. An atom's spin or share is that in its Voronoi cell.", "charges_tried": ["+1", "0", "−1", "−2"], "site": "2 of 6", "place_angstrom": [5.04, 6.18, 6.59], "bonds_of_the_Al_that_was_there_in_r2scan": "O at 1.80, O at 1.85, O at 1.87, O at 1.88, O at 1.95 Å", "the_host_cells_atoms_by_number_of_bonds_in_r2scan": {"Al": {"4": 13, "5": 8, "6": 7}, "Hf": {"6": 6, "7": 7, "8": 1}, "O": {"2": 2, "3": 49, "4": 19}}, "structure_before_relaxing_made_from_the_r2scan_host": {"lattice_angstrom": [[10.732, -0.236, -0.228], [-0.23, 10.615, 0.02], [-0.227, 0.023, 10.949]], "positions_angstrom": {"Al1": [4.7, 9.43, 9.65], "Al2": [2.92, 1.14, 8.83], "Al3": [5.49, 3.4, 0.52], "Al4": [5.31, 6.59, 3.25], "Al5": [2.24, 4.52, 8.93], "Al6": [5.73, 9.26, 7.14], "Al7": [6.22, 8.2, 0.74], "Al8": [2.58, 7.55, 4.81], "Al9": [5.25, 9.54, 4.17], "Al10": [9.05, 7.23, 0.06], "Al11": [7.95, 2.32, 3.15], "Al12": [4.5, 2.11, 3.25], "Al13": [7.86, 7.38, 3.32], "Al14": [5.91, 1.43, 9.15], "Al15": [9.43, 2.27, 7.7], "Al16": [-0.6, 1.37, 5.15], "Al17": [4.65, 0.27, 1.13], "Al18": [2.67, 4.89, 3.55], "Al19": [5.08, 3.78, 8.22], "Al20": [10.55, 3.86, 3.59], "Al21": [0.62, 2.43, 10.45], "Al22": [8.09, 4.91, 1.52], "Al23": [1.06, 1.83, 2.57], "Al24": [8.66, 4.99, 9.36], "Al25": [5.43, 4.01, 4.84], "Al26": [6.66, 6.83, 8.88], "Al27": [0.74, 5.28, 6.14], "Hf28": [8.53, -0.19, 9.1], "Hf29": [0.55, 10.45, 7.16], "Hf30": [2.9, 3.01, 6.3], "Hf31": [6.69, 1.67, 5.87], "Hf32": [3.79, 6.57, 0.07], "Hf33": [2.6, 7.97, 8.03], "Hf34": [10.46, 7.96, 4.89], "Hf35": [9.47, 9.7, 1.72], "Hf36": [1.23, 9.52, 10.48], "Hf37": [2.37, 10.08, 3.18], "Hf38": [0.43, 5.35, 0.76], "Hf39": [8.85, 2.06, 0.38], "Hf40": [9.8, 7.6, 8.19], "Hf41": [8.47, 5.2, 6.17], "O42": [7.37, 1.32, 10.04], "O43": [5.61, 3.12, 9.79], "O44": [8.56, 1.0, 2.12], "O45": [9.34, 3.96, -0.15], "O46": [6.26, 10.12, 8.63], "O47": [1.96, 6.53, 0.77], "O48": [9.52, 6.05, 1.44], "O49": [4.96, 7.33, 1.59], "O50": [9.13, 8.64, 3.42], "O51": [10.24, 9.81, 8.72], "O52": [1.07, 6.51, 4.94], "O53": [5.51, 7.72, 10.0], "O54": [2.69, 1.59, 3.19], "O55": [4.2, 3.96, 3.42], "O56": [10.38, 6.22, 6.79], "O57": [1.9, 4.11, 4.96], "O58": [4.45, 4.78, 0.48], "O59": [4.18, 9.16, 7.9], "O60": [0.35, -0.11, 5.1], "O61": [10.02, 4.21, 5.24], "O62": [8.95, 3.92, 7.9], "O63": [4.89, 0.15, 2.99], "O64": [1.16, 4.1, 10.24], "O65": [5.64, 5.45, 8.22], "O66": [8.44, 1.53, 4.71], "O67": [5.61, 9.82, 0.44], "O68": [3.46, 6.46, 3.61], "O69": [-0.24, 8.7, 0.62], "O70": [7.01, 5.95, 2.56], "O71": [1.09, 4.65, 2.64], "O72": [3.33, 3.12, 8.55], "O73": [2.4, 1.25, 7.08], "O74": [1.44, 8.68, 6.45], "O75": [8.18, 8.29, 9.41], "O76": [8.15, 6.2, 7.97], "O77": [7.16, 3.35, 1.19], "O78": [6.3, 2.51, 3.73], "O79": [7.91, 8.2, 1.21], "O80": [7.03, 3.76, 5.82], "O81": [9.57, 8.8, 6.56], "O82": [0.73, 0.12, 2.37], "O83": [0.29, 2.5, 1.15], "O84": [4.73, 2.02, 1.36], "O85": [9.45, 0.06, -0.01], "O86": [5.92, 10.25, 5.67], "O87": [3.42, 6.95, 6.39], "O88": [2.99, 6.09, 9.05], "O89": [5.65, 2.14, 7.56], "O90": [9.93, 6.18, 9.88], "O91": [-0.16, 1.77, 6.82], "O92": [1.49, 4.33, 7.38], "O93": [4.53, 2.18, 5.2], "O94": [6.24, 8.18, 3.67], "O95": [9.89, 1.83, 9.33], "O96": [4.4, 0.63, 9.7], "O97": [8.98, 3.76, 2.75], "O98": [2.82, 10.04, 1.22], "O99": [1.99, 10.06, 8.61], "O100": [8.11, 1.12, 7.39], "O101": [6.15, 7.59, 7.14], "O102": [7.46, 5.95, 10.43], "O103": [1.76, 1.18, 10.21], "O104": [3.13, 8.56, 10.18], "O105": [1.31, 8.53, 3.74], "O106": [0.9, 7.92, 9.18], "O107": [0.13, 2.37, 3.92], "O108": [3.63, 9.02, 4.52], "O109": [5.69, 5.81, 4.9], "O110": [8.69, 6.62, 4.74], "O111": [4.43, 4.34, 6.48], "Ga112": [5.04, 6.18, 6.59]}}, "gap_in_hse06_ev": 5.89, "gap_in_r2scan_ev": 4.81, "levels": [{"charges": "+1/0", "above_valence_edge_in_hse06_ev": 0.41, "below_conduction_edge_in_hse06_ev": 5.48, "above_valence_edge_in_r2scan_ev": 0.08, "notes_on_hse06": ["Here the spin changes on the atoms beside the Ga, and hardly on the Ga itself."]}, {"charges": "0/−1", "above_valence_edge_in_hse06_ev": 5.7, "below_conduction_edge_in_hse06_ev": 0.18, "above_valence_edge_in_r2scan_ev": 4.73}, {"charges": "−1/−2", "above_valence_edge_in_hse06_ev": 4.32, "below_conduction_edge_in_hse06_ev": 1.57, "above_valence_edge_in_r2scan_ev": 3.53}, {"charges": "0/−2", "above_valence_edge_in_hse06_ev": 5.01, "below_conduction_edge_in_hse06_ev": 0.88, "above_valence_edge_in_r2scan_ev": 4.13}], "vertical_levels": [{"from_charge": "+1", "to_charge": "0", "above_valence_edge_in_hse06_ev": 2.21, "below_conduction_edge_in_hse06_ev": 3.68}, {"from_charge": "−1", "to_charge": "0", "above_valence_edge_in_hse06_ev": 2.78, "below_conduction_edge_in_hse06_ev": 3.1}, {"from_charge": "−1", "to_charge": "−2", "above_valence_edge_in_hse06_ev": 5.9, "below_conduction_edge_in_hse06_ev": -0.02, "notes_on_hse06": ["Here it lies within the conduction band."]}, {"from_charge": "−2", "to_charge": "−1", "above_valence_edge_in_hse06_ev": 2.83, "below_conduction_edge_in_hse06_ev": 3.06}], "u_by_charge_in_hse06_ev": {"−1": -1.38}, "states_in_hse06": [{"charge": "+1", "unpaired_electrons": 1, "carriers": "on or beside the defect", "lowest_of_the_charges_tried_at_fermi_levels": "below 0.41 eV", "formation_energy_in_r2scan_ev": 2.86, "correction_included_in_hse06_ev": 0.19, "bonds_of_the_added_Ga": "O at 1.83, O at 1.92, O at 1.92, O at 1.99, O at 2.02 Å", "atoms_with_most_spin": [{"atom": "O109", "spin": 0.53, "from_the_added_atom_angstrom": 2.0, "bonds": "Al at 1.85, Al at 1.88, Ga at 2.02 Å"}, {"atom": "O68", "spin": 0.43, "from_the_added_atom_angstrom": 3.3, "bonds": "Al at 1.82, Al at 1.92, Al at 1.99 Å"}], "other_minima": [{"uncorrected_energy_over_this_in_hse06_ev": -0.23, "unpaired_electrons": 1, "carriers": "some trapped elsewhere in the film"}, {"uncorrected_energy_over_this_in_hse06_ev": 0.34, "unpaired_electrons": 1}], "unpaired_electrons_tried_in_either_method": [1], "starts": {"HSE06": 3, "r²SCAN": 9}, "largest_force_ev_per_angstrom": 0.029, "relaxed_positions_of_atoms_that_moved_over_0.15_angstrom": {"Al4": [5.36, 6.64, 3.1], "O80": [6.97, 3.9, 5.74], "O109": [5.44, 5.82, 4.75]}}, {"charge": "0", "unpaired_electrons": 0, "lowest_of_the_charges_tried_at_fermi_levels": "above 0.41 eV and below 5.01 eV", "formation_energy_in_r2scan_ev": 2.94, "bonds_of_the_added_Ga": "O at 1.85, O at 1.91, O at 1.94, O at 1.95, O at 2.03 Å", "unpaired_electrons_tried_in_either_method": [0], "starts": {"HSE06": 2, "r²SCAN": 9}, "largest_force_ev_per_angstrom": 0.017}, {"charge": "−1", "unpaired_electrons": 1, "carriers": "on or beside the defect", "formation_energy_in_r2scan_ev": 7.67, "correction_included_in_hse06_ev": 0.02, "bonds_of_the_added_Ga": "O at 1.95, O at 1.98, O at 2.00, O at 2.11 Å", "atoms_with_most_spin": [{"atom": "Ga112", "spin": 0.47}, {"atom": "O87", "spin": 0.11, "from_the_added_atom_angstrom": 2.7, "bonds": "Al at 1.83, Al at 1.88, Hf at 2.12 Å"}], "other_minima": [{"uncorrected_energy_over_this_in_hse06_ev": 0.12, "unpaired_electrons": 1}], "unpaired_electrons_tried_in_either_method": [1], "starts": {"HSE06": 2, "r²SCAN": 14}, "largest_force_ev_per_angstrom": 0.019, "relaxed_positions_of_atoms_that_moved_over_0.15_angstrom": {"Al8": [2.35, 7.39, 4.5], "Al9": [5.09, 9.49, 4.23], "Al13": [7.75, 7.43, 3.43], "Al16": [-0.5, 1.54, 5.18], "Al18": [2.77, 4.73, 3.39], "Al20": [10.66, 4.17, 3.69], "Al22": [8.11, 4.94, 1.66], "Al23": [1.05, 2.02, 2.59], "Al25": [5.34, 4.1, 4.97], "Al27": [0.95, 5.47, 6.09], "Hf33": [2.53, 7.9, 7.86], "Hf37": [2.24, 10.16, 3.25], "O52": [0.59, 6.25, 4.44], "O55": [4.37, 3.94, 3.37], "O56": [10.44, 6.37, 6.64], "O57": [2.02, 4.18, 4.91], "O60": [0.4, 0.04, 5.09], "O61": [10.09, 4.18, 5.41], "O63": [4.71, 0.1, 3.07], "O65": [5.8, 5.43, 8.27], "O68": [3.37, 6.37, 3.44], "O71": [1.23, 4.42, 2.5], "O74": [1.29, 8.76, 6.43], "O78": [6.39, 2.17, 3.7], "O82": [0.69, 0.26, 2.44], "O87": [2.43, 6.63, 6.17], "O97": [9.0, 3.89, 2.89], "O101": [6.41, 7.71, 7.23], "O105": [1.15, 8.53, 3.73], "O107": [0.15, 2.58, 3.96], "O108": [3.48, 8.86, 4.48], "O109": [5.54, 5.88, 4.88], "O110": [8.55, 6.65, 4.83], "Ga112": [5.03, 6.36, 6.7]}}, {"charge": "−2", "unpaired_electrons": 0, "carriers": "on or beside the defect", "lowest_of_the_charges_tried_at_fermi_levels": "above 5.01 eV", "formation_energy_in_r2scan_ev": 11.19, "correction_included_in_hse06_ev": 0.23, "bonds_of_the_added_Ga": "O at 2.08, O at 2.10, O at 2.14, O at 2.26, Hf at 2.88 Å", "other_minima": [{"uncorrected_energy_over_this_in_hse06_ev": 0.09, "unpaired_electrons": 0}], "unpaired_electrons_tried_in_either_method": [0, 2], "starts": {"HSE06": 2, "r²SCAN": 32}, "largest_force_ev_per_angstrom": 0.013, "relaxed_positions_of_atoms_that_moved_over_0.15_angstrom": {"Al8": [2.49, 7.45, 4.54], "Al11": [8.08, 2.3, 3.25], "Al16": [-0.41, 1.56, 5.16], "Al17": [4.52, 0.21, 1.27], "Al18": [2.77, 4.7, 3.42], "Al20": [10.53, 4.17, 3.66], "Al23": [1.07, 2.12, 2.56], "Al25": [5.34, 4.13, 5.01], "Al27": [0.89, 5.37, 6.03], "Hf33": [2.62, 7.86, 7.78], "Hf34": [10.37, 7.74, 4.88], "Hf37": [2.15, 10.23, 3.39], "O52": [0.4, 6.08, 4.34], "O55": [4.39, 3.95, 3.4], "O56": [10.39, 6.33, 6.6], "O60": [0.76, 0.23, 5.02], "O61": [9.99, 4.09, 5.43], "O63": [4.69, 0.13, 3.11], "O65": [5.85, 5.45, 8.28], "O66": [8.57, 1.53, 4.8], "O68": [3.38, 6.36, 3.46], "O71": [1.28, 4.33, 2.45], "O78": [6.41, 2.14, 3.7], "O82": [0.66, 0.32, 2.44], "O87": [2.24, 6.58, 6.08], "O98": [2.67, 10.06, 1.36], "O101": [6.55, 7.81, 7.3], "O107": [0.09, 2.61, 3.89], "O108": [3.52, 8.91, 4.52], "O110": [8.51, 6.62, 4.8], "Ga112": [4.94, 6.52, 6.72]}}]}